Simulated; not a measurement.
{"material": "AlN with Mg on 25% of the cation sites and Zr on 25% of the cation sites, with the dopants in quasi-random arrangement 4, stress-free", "series": ["AlN with 12 Mg on cation sites and 12 Zr on cation sites, in a cell of 48 formula units, stress-free: the dopants' arrangement changes", "AlN with n Mg on cation sites and n Zr on cation sites, in a cell of 48 formula units, with the dopants in quasi-random arrangement 4, stress-free: the number n changes"], "method": "Plane-wave PAW DFT in our DFT code, with static nuclei, in a neutral periodic cell of 48 formula units, Al24Mg12Zr12N48. Structures were searched with the learned potential PET-MAD, which also proposed the steps, and relaxed on r²SCAN+rVV10's forces at the k-point (¼, ¼, ¼). Values in r²SCAN, PBEsol and LDA are each relaxed again in that functional, on its own lattice, and HSE06's are single points on the r²SCAN+rVV10 structures. Energies, gaps and charges are taken on four k-points that include Γ, after a search for lower electronic states, which also tries spin in the main method, and in the others if the gap is narrow. A gap is between the last filled and the first empty level there, a defect's included. The smooth cutoff is centred at 570 eV, or 510 eV in HSE06. The cell's size and c/a are free, and it keeps its hexagonal or cubic shape. The cations are in one fixed quasi-random arrangement. Coordinations are Hoppe's effective ones, with their weighted bond lengths. The layered structure is the wurtzite's own cell, relaxed with each column's mean buckling held at zero, so it needn't be a minimum. Rock salt and zinc blende have a quasi-random arrangement of their own. Two cells' levels are lined up by the mean electrostatic potential at their N atoms. There is no vibrational, surface or interface energy.", "known_errors": ["The checks against measurements give mean differences, for r²SCAN+rVV10 unless another method is named. Our marks were set beforehand. A value's is in brackets, and changes between compositions or stresses have to be within 50% of their size, with 80% going the right way.", "The lattice constant a, against AlScN and GaScN films: 0.8% off on 13 values (mark 1%); the changes are 31% off; 9 of 9 go the right way. This met our marks.", "The ratio c/a, against AlScN, AlBN, GaScN and ZnMgO films: 0.9% off on 20 values (mark 1.5%); the changes are 33% off; 12 of 12 go the right way. This met our marks.", "The HSE06 gap, against AlScN, AlBN, AlYN and ZnMgO films: 12% off on 13 values (mark 10%); the changes are 39% off; 7 of 8 go the right way. This missed our marks.", "The dopant's share past which rock salt is lower than wurtzite, against where it first appears in films: 33% off on 4 values (mark 25%). This missed our marks. It's 49% against 35 to 40% in AlScN, 37% against 58% in ZnMgO, and 19% against 30% in AlCrN.", "Other dopants weren't checked, nor the effects of vacancies or strain.", "VASP's r²SCAN+rVV10 differs by 1% on 7 energies (of 339 meV per formula unit on average).", "In undoped crystals, on 33 energies (of 350 meV per formula unit on average), the differences from the RPA are 3% for r²SCAN+rVV10, 5% for r²SCAN, 9% for PBEsol, 6% for LDA and 4% for HSE06.", "A doped cell's stress-free phases are searched twice, the second time harder. So a lower form may remain.", "Another quasi-random arrangement of the dopants changed 36 energies between phases by 5% on average, and 27 meV per formula unit at most."], "energy_over_the_wurtzite_phase_meV_per_formula_unit": {"layered hexagonal (held flat)": {"r²SCAN+rVV10": 47.8, "r²SCAN": 57.2, "PBEsol": 19.2, "LDA": 12.4, "HSE06": 44.2, "methods_agree_on_the_sign": "yes"}, "rock salt": {"r²SCAN+rVV10": 56.6, "r²SCAN": 100.2, "PBEsol": -8.7, "LDA": -28.4, "HSE06": 63.3, "methods_agree_on_the_sign": "no"}, "zinc blende": {"r²SCAN+rVV10": 125.1, "r²SCAN": 123.2, "PBEsol": 118.4, "LDA": 123.7, "HSE06": 131.1, "methods_agree_on_the_sign": "yes"}}, "lowest_of_these": {"r²SCAN+rVV10": "wurtzite", "r²SCAN": "wurtzite", "PBEsol": "rock salt", "LDA": "rock salt", "HSE06": "wurtzite"}, "changes": {"from": "AlN with Mg on 25% of the cation sites and Zr on 25% of the cation sites, stress-free", "the wurtzite phase's own energy, in meV per formula unit": {"r²SCAN+rVV10": 1.1, "r²SCAN": 0.9, "PBEsol": 0.8, "LDA": 1.3, "HSE06": 1.9, "methods_agree_on_the_sign": "too close to tell"}, "the layered hexagonal (held flat) phase's energy over the wurtzite phase's, in meV per formula unit": {"r²SCAN+rVV10": 4.8, "r²SCAN": 5.3, "PBEsol": 4.7, "LDA": 4.2, "HSE06": 4.4, "methods_agree_on_the_sign": "yes"}, "the rock salt phase's energy over the wurtzite phase's, in meV per formula unit": {"r²SCAN+rVV10": 8.8, "r²SCAN": 9.1, "PBEsol": 8.8, "LDA": 7.9, "HSE06": 9.6, "methods_agree_on_the_sign": "yes"}, "the zinc blende phase's energy over the wurtzite phase's, in meV per formula unit": {"r²SCAN+rVV10": 23.5, "r²SCAN": 23.6, "PBEsol": 22.0, "LDA": 22.0, "HSE06": 23.9, "methods_agree_on_the_sign": "yes"}, "the wurtzite phase's gap, in eV": {"r²SCAN+rVV10": -0.27, "r²SCAN": -0.24, "PBEsol": -0.28, "LDA": -0.27, "HSE06": -0.24, "methods_agree_on_the_sign": "yes"}, "the wurtzite phase's last filled and first empty levels, in eV": {"HSE06": [-0.13, -0.37]}}, "phases": {"wurtzite": {"search": "PET-MAD relaxed 51 starts, of which 51 kept this phase, and r²SCAN+rVV10 refined 2.", "r²SCAN+rVV10": {"a_A": 3.321, "c_A": 5.038, "c_over_a": 1.517, "mean_u": 0.3977, "least_and_most_buckling_of_a_column_A": [0.37, 0.66], "volume_per_cation_site_A3": 24.06, "by_element": {"Al": {"coordination": 3.9, "bond_A": 1.908, "bader_charge_e": 2.49}, "Zr": {"coordination": 4.0, "bond_A": 2.069, "bader_charge_e": 2.28}, "Mg": {"coordination": 3.9, "bond_A": 2.078, "bader_charge_e": 1.7}, "N": {"coordination": 3.8, "bond_A": 1.975, "bader_charge_e": -2.24}}}, "r²SCAN": {"a_A": 3.323, "c_A": 5.059}, "PBEsol": {"a_A": 3.331, "c_A": 5.01}, "LDA": {"a_A": 3.309, "c_A": 4.951}, "gap_eV": {"r²SCAN+rVV10": 1.86, "r²SCAN": 1.91, "PBEsol": 1.49, "LDA": 1.42, "HSE06": 2.63}}, "layered hexagonal (held flat)": {"r²SCAN+rVV10": {"a_A": 3.487, "c_A": 4.361, "c_over_a": 1.251, "mean_u": 0.5, "least_and_most_buckling_of_a_column_A": [0.0, 0.0], "volume_per_cation_site_A3": 22.96, "by_element": {"Al": {"coordination": 4.3, "bond_A": 1.972, "bader_charge_e": 2.5}, "Zr": {"coordination": 4.7, "bond_A": 2.11, "bader_charge_e": 2.3}, "Mg": {"coordination": 4.7, "bond_A": 2.126, "bader_charge_e": 1.71}, "N": {"coordination": 4.4, "bond_A": 2.039, "bader_charge_e": -2.25}}}, "r²SCAN": {"a_A": 3.492, "c_A": 4.368}, "PBEsol": {"a_A": 3.494, "c_A": 4.349}, "LDA": {"a_A": 3.467, "c_A": 4.31}, "gap_eV": {"r²SCAN+rVV10": 0.84, "r²SCAN": 0.88, "PBEsol": 0.59, "LDA": 0.51, "HSE06": 1.52}, "last_filled_and_first_empty_levels'_shifts_from_the_wurtzite_phase_eV": {"HSE06": [0.55, -0.56]}}, "rock salt": {"search": "PET-MAD relaxed 51 starts, of which 51 kept this phase, and r²SCAN+rVV10 refined 2.", "r²SCAN+rVV10": {"a_A": 4.292, "volume_per_cation_site_A3": 19.76, "by_element": {"Zr": {"coordination": 5.8, "bond_A": 2.174, "bader_charge_e": 2.34}, "Al": {"coordination": 5.6, "bond_A": 2.073, "bader_charge_e": 2.52}, "Mg": {"coordination": 5.7, "bond_A": 2.182, "bader_charge_e": 1.71}, "N": {"coordination": 5.6, "bond_A": 2.124, "bader_charge_e": -2.27}}}, "r²SCAN": {"a_A": 4.298}, "PBEsol": {"a_A": 4.291}, "LDA": {"a_A": 4.256}, "gap_eV": {"r²SCAN+rVV10": 1.38, "r²SCAN": 1.44, "PBEsol": 0.94, "LDA": 0.9, "HSE06": 2.04}, "last_filled_and_first_empty_levels'_shifts_from_the_wurtzite_phase_eV": {"HSE06": [0.11, -0.49]}}, "zinc blende": {"search": "PET-MAD relaxed 51 starts, of which 51 kept this phase, and r²SCAN+rVV10 refined 2.", "r²SCAN+rVV10": {"a_A": 4.603, "volume_per_cation_site_A3": 24.38, "by_element": {"Zr": {"coordination": 3.9, "bond_A": 2.061, "bader_charge_e": 2.23}, "Al": {"coordination": 3.9, "bond_A": 1.91, "bader_charge_e": 2.48}, "Mg": {"coordination": 3.9, "bond_A": 2.083, "bader_charge_e": 1.69}, "N": {"coordination": 3.8, "bond_A": 1.976, "bader_charge_e": -2.22}}}, "r²SCAN": {"a_A": 4.611}, "PBEsol": {"a_A": 4.607}, "LDA": {"a_A": 4.569}, "gap_eV": {"r²SCAN+rVV10": 1.53, "r²SCAN": 1.56, "PBEsol": 1.23, "LDA": 1.2, "HSE06": 2.15}, "last_filled_and_first_empty_levels'_shifts_from_the_wurtzite_phase_eV": {"HSE06": [0.14, -0.34]}}}, "r²SCAN+rVV10_structure_of_the_wurtzite_phase": {"cell_A": [[9.963, 0.0, 0.0], [0.0, 11.504, 0.0], [0.0, 0.0, 10.076]], "fractional_positions": {"Al": "0.0003 0.9950 0.9990; 0.0045 0.1621 0.2609; 0.1674 0.4268 0.2732; 0.9969 0.9980 0.5049; 0.0050 0.1567 0.7456; 0.1596 0.7531 0.0047; 0.0056 0.6694 0.2546; 0.1656 0.9146 0.2498; 0.0003 0.6791 0.7529; 0.1531 0.9093 0.7542; 0.4886 0.2535 0.5060; 0.3255 0.1593 0.7527; 0.5053 0.7468 0.0040; 0.3339 0.6694 0.2551; 0.3362 0.5075 0.4983; 0.5049 0.7385 0.5051; 0.5037 0.9013 0.7588; 0.6686 0.9895 0.0018; 0.8421 0.2502 0.5117; 0.8376 0.4331 0.7575; 0.8360 0.7471 0.9944; 0.8356 0.7434 0.5066; 0.6730 0.6769 0.7518; 0.8404 0.9086 0.7605", "Zr": "0.1641 0.2541 0.0025; 0.1598 0.4183 0.7175; 0.3322 0.9908 0.9948; 0.3260 0.9934 0.5037; 0.5057 0.4269 0.7291; 0.3331 0.5139 0.9993; 0.8333 0.2455 0.9828; 0.6641 0.1676 0.2588; 0.8435 0.4177 0.2469; 0.6658 0.9802 0.4982; 0.6636 0.1601 0.7365; 0.8459 0.9076 0.2378", "Mg": "0.1638 0.2459 0.4893; 0.0023 0.5154 0.9973; 0.9934 0.5101 0.4946; 0.1596 0.7466 0.4948; 0.4992 0.2558 0.0011; 0.3306 0.1664 0.2543; 0.4976 0.4220 0.2656; 0.4904 0.8998 0.2427; 0.3270 0.6861 0.7436; 0.6689 0.5115 0.0007; 0.6652 0.6675 0.2518; 0.6748 0.5074 0.4921", "N": "0.0152 0.0076 0.1864; 0.1512 0.2614 0.2118; 0.9814 0.1543 0.4472; 0.1761 0.4243 0.4656; 0.9934 0.9978 0.6963; 0.1641 0.2324 0.7051; 0.0039 0.1500 0.9351; 0.1676 0.4193 0.9320; 0.0181 0.5108 0.2071; 0.1650 0.7546 0.1985; 0.9841 0.6754 0.4357; 0.1499 0.9270 0.4361; 0.9896 0.5156 0.7061; 0.1500 0.7614 0.6957; 0.0009 0.6844 0.9403; 0.1503 0.9127 0.9427; 0.3205 0.9934 0.1950; 0.5040 0.2490 0.2038; 0.3447 0.1621 0.4578; 0.4923 0.4129 0.4813; 0.3327 0.9915 0.7196; 0.4839 0.2398 0.6993; 0.3308 0.1648 0.9424; 0.4981 0.4240 0.9363; 0.3194 0.5052 0.2053; 0.4883 0.7355 0.1847; 0.3467 0.6636 0.4442; 0.4936 0.9011 0.4486; 0.3309 0.5131 0.6939; 0.5127 0.7533 0.6931; 0.3291 0.6888 0.9507; 0.5152 0.9091 0.9462; 0.6658 0.9944 0.1958; 0.8468 0.2354 0.1882; 0.6642 0.1673 0.4792; 0.8364 0.3977 0.4486; 0.6696 0.9815 0.7043; 0.8458 0.2549 0.7085; 0.6618 0.1478 0.9426; 0.8386 0.4150 0.9449; 0.6735 0.4955 0.2064; 0.8492 0.7430 0.1802; 0.6716 0.6850 0.4553; 0.8459 0.9095 0.4459; 0.6836 0.5137 0.7068; 0.8365 0.7559 0.6987; 0.6704 0.6843 0.9401; 0.8355 0.9186 0.9542"}}, "run_times": ["one phase's search with PET-MAD, and its r²SCAN+rVV10 relaxations in our DFT code, 6 runs (96 atoms): 126 to 388 s each on 8 vCPUs (AMD EPYC 9755, Intel Xeon).", "one route's r²SCAN+rVV10 relaxations and elastic bands in our DFT code, with starts and steps from PET-MAD (96 atoms): 684 s on 8 vCPUs (AMD EPYC 9755).", "r²SCAN+rVV10 single points in our DFT code, with a search for lower electronic states and Bader charges (96 atoms): 998 s on 8 vCPUs (AMD EPYC 9755).", "the phases, bands and saddle relaxed again in r²SCAN, in our DFT code, with steps from PET-MAD (96 atoms): 514 s on 8 vCPUs (AMD EPYC 9755).", "r²SCAN single points in our DFT code, with a search for lower electronic states (96 atoms): 356 s on 8 vCPUs (AMD EPYC 9755).", "the phases, bands and saddle relaxed again in PBEsol, in our DFT code, with steps from PET-MAD (96 atoms): 506 s on 8 vCPUs (AMD EPYC 9755).", "PBEsol single points in our DFT code, with a search for lower electronic states (96 atoms): 587 s on 8 vCPUs (AMD EPYC 9755).", "the phases, bands and saddle relaxed again in LDA, in our DFT code, with steps from PET-MAD (96 atoms): 514 s on 8 vCPUs (AMD EPYC 9755).", "LDA single points in our DFT code, with a search for lower electronic states (96 atoms): 382 s on 8 vCPUs (AMD EPYC 9755).", "HSE06 single points in our DFT code, with a search for lower electronic states (96 atoms): 119 s on one H100."]}